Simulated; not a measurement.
{"formula": "Ca2Ni3CuSi4", "space_group": "P-4m2", "property": "plasma frequency and Fermi velocity", "method": {"name": "r²SCAN", "program": "The DFT code and BoltzTraP2 26.3.1", "known_error": "In our tests on 28 metals, its plasma frequencies missed the measured ones by 13% in the median and were mostly too high, most of all in the magnets Fe and FeSn, at 1.7 and 2.6 times the measured."}, "notes": ["BoltzTraP2 interpolated the bands from 845 irreducible k-points. The sums over the Fermi surface are at 300 K, without spin–orbit coupling. The plasma frequency is Drude's, unscreened. All electrons are taken to have one mean free path λ, which isn't calculated. Correlations that make electrons heavier are left out."], "values": {"plasma_frequency_eV": 5.07, "rms_fermi_velocity_1e5_m_per_s": 5.65, "resistivity_times_mean_free_path_1e-16_ohm_m2": 11.2, "lowest_plasma_frequency_eV": 3.65, "highest_plasma_frequency_eV": 5.65, "resistivity_times_mean_free_path_along_best_axis_1e-16_ohm_m2": 9.06, "resistivity_times_mean_free_path_along_worst_axis_1e-16_ohm_m2": 21.4}, "structure": {"cell": {"a": 3.973, "c": 9.596}, "sites": [["Ca", "2g", 0, 0.5, 0.2514], ["Ni", "1a", 0, 0, 0], ["Ni", "2g", 0, 0.5, 0.6248], ["Cu", "1b", 0.5, 0.5, 0], ["Si", "1c", 0.5, 0.5, 0.5], ["Si", "1d", 0, 0, 0.5], ["Si", "2g", 0, 0.5, 0.869]], "relaxed_in": "r²SCAN", "starting_structure": "a calculated one from the Alexandria database"}, "ground_state": {"method": "r²SCAN", "program": "dft", "energy_above_hull_meV_per_atom": 29, "magnetic_order": "none"}, "notes_on_the_results": {"notes": ["The plasma frequency is 5.65 eV in the ab plane and 3.65 along c, with a root mean square of 5.07. On their own k-mesh, these sums have 0.47 states per eV and atom at the Fermi level.", "The resistivity times λ is 9.06 × 10⁻¹⁶ Ω m² in the ab plane and 21.4 along c, with a harmonic mean of 11.2."]}, "run_times": {"this_property": ["r²SCAN single point with band energies (10 atoms, 294 k-points, bands at 60 k-points): 19 s on 4 vCPUs (AMD EPYC).", "r²SCAN single point with band energies, 6 runs (10 atoms, 294 k-points): from 12 s (bands at 355 k-points) to 25 s (bands at 320 k-points) on 16 vCPUs, summing to 1.9 min.", "BoltzTraP2, band interpolation and Boltzmann transport, 4 runs (10 atoms, 7 bands): from 6 s (60 irreducible k-points) to 11 s (845 irreducible k-points) on 4 vCPUs (AMD EPYC), summing to 30 s.", "Together these used 34 vCPU-minutes."]}}